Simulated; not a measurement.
{"material": "amorphous As₂₇Sb₂₃Se₅₀", "nominal_atomic_percent": {"As": 27.0, "Sb": 23.0, "Se": 50.0}, "how_its_cells_were_made": "A learned potential (a NEP) cooled 6 melts of about 100 atoms (starting temperature 1200 K) at 0.7 K/ps, under 0.3 GPa, and another, PET-MAD, annealed them. VASP, in r²SCAN+rVV10 without spin, then relaxed each glass's atoms and volume at 0 K. The melts were cooled under a load, which was chosen to bring six trial glasses near their measured densities. So fast a quench leaves more disorder than a real glass has, and the composition may really crystallise or unmix.", "cell": "Number 5 of 6. One cell's values scatter about the glass's.", "atoms_in_the_cell": {"As": 27, "Sb": 23, "Se": 50}, "structure": {"method": "A learned potential's quench, last relaxed in r²SCAN+rVV10 by our DFT code.", "cubic_cell_side_angstrom": 14.268, "positions_angstrom": {"As": [[5.76, 6.6, 8.93], [3.18, 1.11, 7.42], [0.92, 2.97, 9.88], [6.97, 12.0, 0.3], [2.95, 1.5, 9.89], [1.57, 2.84, 6.59], [14.19, 10.21, 9.51], [12.7, 13.6, 13.7], [3.84, 1.42, 4.05], [11.38, 2.79, 5.56], [11.62, 7.45, 4.76], [1.82, 9.76, 12.91], [8.7, 1.92, 11.03], [10.51, 9.06, 1.75], [1.82, 13.32, 7.61], [4.24, 10.21, 12.72], [1.68, 13.61, 10.07], [6.24, 7.97, 1.17], [4.44, 11.99, 0.15], [13.94, 14.19, 6.62], [7.41, 7.64, 3.3], [6.68, 0.69, 11.99], [9.75, 0.1, 1.25], [1.3, 4.53, 11.75], [9.19, 2.38, 13.41], [13.73, 12.13, 1.15], [7.23, 0.05, 1.16]], "Sb": [[7.57, 12.29, 8.66], [4.6, 5.54, 11.99], [13.5, 14.15, 2.82], [11.76, 3.68, 11.0], [10.75, 10.82, 12.24], [4.02, 12.17, 10.72], [10.49, 0.43, 8.25], [5.16, 3.64, 4.98], [5.44, 10.96, 3.55], [0.47, 9.72, 6.75], [0.27, 7.78, 1.6], [10.94, 10.48, 6.54], [7.17, 4.24, 1.76], [0.8, 0.48, 13.15], [4.09, 11.13, 6.95], [8.98, 0.56, 4.6], [8.16, 3.94, 7.55], [2.79, 3.75, 0.68], [13.33, 4.24, 2.55], [3.23, 7.75, 4.84], [12.3, 8.25, 9.58], [9.76, 6.73, 12.65], [7.97, 8.14, 9.47]], "Se": [[4.27, 9.13, 1.99], [10.75, 11.19, 0.63], [4.2, 1.79, 1.68], [13.61, 1.51, 10.93], [10.6, 10.26, 9.18], [7.75, 12.79, 12.45], [11.31, 3.42, 13.56], [6.23, 4.61, 10.17], [5.11, 5.84, 1.48], [12.0, 8.53, 12.28], [1.18, 5.74, 2.99], [12.36, 6.21, 1.21], [9.7, 2.14, 2.56], [7.85, 8.4, 12.08], [1.47, 13.56, 1.5], [13.4, 7.49, 6.41], [11.87, 2.64, 7.92], [13.45, 5.63, 11.31], [7.66, 4.27, 13.45], [6.01, 0.17, 9.78], [9.93, 5.84, 10.29], [2.69, 5.8, 10.23], [10.38, 0.2, 10.83], [8.94, 6.14, 2.18], [1.94, 9.34, 10.49], [9.8, 8.15, 6.13], [13.01, 12.07, 11.85], [5.83, 13.03, 6.86], [5.52, 9.27, 5.57], [9.51, 4.35, 5.37], [1.58, 2.22, 4.27], [8.79, 11.8, 6.16], [3.38, 12.11, 4.58], [3.33, 4.51, 6.58], [2.44, 8.15, 7.35], [4.01, 3.11, 12.73], [13.07, 4.42, 5.22], [12.49, 13.02, 8.13], [6.7, 14.21, 3.49], [12.17, 9.51, 3.48], [10.27, 13.05, 3.23], [1.54, 9.33, 3.87], [4.08, 13.78, 12.84], [6.83, 6.04, 6.82], [8.55, 9.75, 2.98], [0.42, 2.72, 0.16], [13.98, 12.59, 4.83], [1.87, 7.45, 13.73], [6.19, 10.14, 9.29], [6.49, 2.15, 6.65]]}}, "density": {"method": "The volume that VASP's r²SCAN+rVV10 gave after the learned potential's quench.", "known_error": "It was about 4% under the measured density in 32 chalcogenide glasses and films.", "g_per_cm3": 5.01}, "thermal_conductivity": {"method": "Calculated by the harmonic theory of Allen and Feldman, in r²SCAN+rVV10 without spin, by our plane-wave PAW DFT code. That relaxed the cell's atoms again at its volume, to 0.003 eV/Å, and found its force constants by perturbation theory, at 300 eV and Γ. They were interpolated to 4×4×4 wavevectors, with the long-ranged forces of the Born charges. A mode's diffusivity sums its couplings to the others by the heat flux, and we gave that sum's delta function a Gaussian's standard deviation of 0.35 meV, which is four spacings of the lower half of the modes. The modes have Bose–Einstein statistics, and the structure is frozen at every temperature. Anharmonicity, the long free paths of sound waves, any electrons' heat and a film's interfaces are left out.", "known_error": "It usually reads low, and it failed its check on changes. For about 35 chalcogenide glasses and films at room temperature, it gave a median of about 0.75 of the measured value, and 0.6 to 1.15 for eight in ten. Most bulk selenides read about 0.7, as did Ge₂Sb₂Te₅, the best-measured film, while one laboratory's films and two Te-rich glasses mostly read high. It followed the changes among bulk Ge–Ga–Se glasses, but among like tellurides it did worse than assuming none. Other temperatures are unchecked, and many such glasses soften or crystallise below 600 K.", "at_300_k_w_per_m_k": 0.171, "along_x_y_and_z_at_300_k_w_per_m_k": [0.17, 0.147, 0.196], "by_temperature_w_per_m_k": {"100 K": 0.156, "150 K": 0.165, "200 K": 0.168, "250 K": 0.17, "300 K": 0.171, "400 K": 0.172, "500 K": 0.173, "600 K": 0.173}}, "dielectric_response": {"method": "Perturbation theory in r²SCAN+rVV10 by our DFT code, on one shifted k-point, with the ions' part from the harmonic modes at Γ. One soft mode can dominate that part in a cell.", "known_error": "These weren't checked against measurements, and defect levels in a quenched cell's gap can inflate them. In 99 chalcogenide cells the electronic constant was a median 6% above that of a method in VASP, and the static one 9%. In this cell, the program warned that the k-points may be too few for this response.", "electronic_dielectric_constant": 11.2, "static_dielectric_constant": 25.0, "mean_born_charges_e": {"As": 0.71, "Sb": 2.9, "Se": -1.72}}, "run_times": ["r²SCAN+rVV10 relaxation, perturbation theory with a field and Allen–Feldman sums in our DFT code (100 atoms): 1,018 s on 16 vCPUs (AMD EPYC)."]}